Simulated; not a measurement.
{"formula": "FrLiSO3·2H2O", "space_group": "Cm", "property": "relaxed structure and formation energy", "method": {"name": "r²SCAN", "program": "dft", "known_error": "On oxides and halides in our tests, it missed measured formation enthalpies by 0.07 eV per atom and volumes by 1% on average."}, "notes": ["A learned potential took the relaxation's first steps, and DFT finished it. No distortion of lower symmetry was looked for, except any that an order of spins or orbitals brings, so the crystal may be unstable against one.", "The values with spin–orbit coupling rest on a further run, with no atom moved. All the others leave it out.", "The hull is built from a list of measured and predicted phases of these elements, in the same method. Most of those were relaxed by a learned potential and then loosely by DFT, which in a few left the potential's cell as it was.", "The formation energy leaves out zero-point energy, which matters with so much hydrogen.", "A label such as H1 counts that element's sites, in the structure's order.", "Our list of phases has no other structure of this formula, so none was compared.", "Nearly all the compounds of Fr from which the hull is built are copies of like elements' compounds, so a missing competing phase is likelier than usual.", "Francium has no stable isotope, so this crystal is radioactive.", "The gap in r²SCAN is typically 20 to 30% too narrow, by our tests."], "structure": {"cell": {"a": 12.153, "b": 5.703, "c": 4.777, "beta": 109.08}, "sites": [["Fr", "2a", 0, 0, 0], ["Li", "2a", 0.3255, 0, 0.3859], ["H", "2a", 0.5433, 0, 0.4413], ["H", "2a", 0.5454, 0, 0.7757], ["H", "4b", 0.2442, 0.1338, 0.7965], ["S", "2a", 0.7409, 0, 0.2869], ["O", "2a", 0.2361, 0, 0.6623], ["O", "2a", 0.4939, 0, 0.5685], ["O", "2a", 0.6073, 0, 0.1631], ["O", "4b", 0.2785, 0.2856, 0.1468]], "relaxed_in": "r²SCAN", "before_relaxation": {"source": "a guess, made by putting other elements into another crystal's structure, with its cell estimated from like compounds, by learned potentials and a fit to DFT's volumes", "space_group": "Cm", "cell": {"a": 12.031, "b": 5.693, "c": 4.771, "beta": 108.83}, "sites": [["Fr", "2a", 0, 0, 0], ["Li", "2a", 0.3245, 0, 0.3916], ["H", "2a", 0.5425, 0, 0.4464], ["H", "2a", 0.5457, 0, 0.7867], ["H", "4b", 0.2403, 0.1346, 0.799], ["S", "2a", 0.7406, 0, 0.2917], ["O", "2a", 0.2301, 0, 0.6628], ["O", "2a", 0.4936, 0, 0.5782], ["O", "2a", 0.6047, 0, 0.1651], ["O", "4b", 0.2791, 0.2844, 0.1505]]}}, "values": {"formation_energy_eV_per_atom": -1.462, "energy_above_hull_meV_per_atom": 47, "band_gap_eV": 4.71, "gap_is_direct": false, "least_direct_gap_eV": 5.22, "density_g_per_cm3": 3.67, "volume_Å3_per_atom": 13.04, "magnetic_order": "none", "formation_energy_with_spin_orbit_eV_per_atom": -1.462, "band_gap_with_spin_orbit_eV": 4.71, "least_direct_gap_with_spin_orbit_eV": 5.21, "dimensions_of_bonding": 3, "is_polar": true, "nearest_neighbours_Å": {"H–O": 0.98, "S–O": 1.53, "Li–O": 1.94, "Fr–O": 3.13}, "neighbours": {"Fr": "10 O at 3.13 to 3.72 Å, 1 Li at 3.78 Å and 2 S at 3.81 and 3.82 Å [2 more O at 3.96 Å]", "Li": "4 O (1 at 1.94 and 3 at 1.96 Å) [LiO₄ tetrahedron, angles 106 to 115°]", "H1": "1 O at 0.98 Å, facing 1 O at 1.75 Å (O–H···O 170°)", "H2 and H3": "1 O at 0.98 Å, facing 1 O at 1.76 to 1.81 Å (O–H···O 157 to 167°)", "S": "3 O (2 at 1.53 and 1 at 1.54 Å) and 2 Fr at 3.81 and 3.82 Å", "O1 and O2": "2 H at 0.98 Å (102 to 108° apart), 1 Li at 1.94 to 1.96 Å and 2 Fr at 3.51 to 3.72 Å", "O3": "1 S at 1.54 Å and 2 Fr at 3.13 Å", "O4": "1 S at 1.53 Å, 1 Li at 1.96 Å and 2 Fr at 3.24 and 3.61 Å"}, "lowest_mixture_of_other_formulas": [{"formula": "FrLiSO4", "space_group": "Pnma", "share_of_atoms": 0.438, "formation_energy_eV_per_atom": -2.037, "structure_is_by_analogy": true}, {"formula": "H2O", "space_group": "Cmc2_1", "share_of_atoms": 0.375, "formation_energy_eV_per_atom": -1.045, "structure_is_from": "the Materials Project"}, {"formula": "LiOH·H2O", "space_group": "C2/m", "share_of_atoms": 0.125, "formation_energy_eV_per_atom": -1.361, "structure_is_from": "the Materials Project"}, {"formula": "FrSH", "space_group": "I4/m", "share_of_atoms": 0.062, "formation_energy_eV_per_atom": -0.888, "structure_is_by_analogy": true}], "energy_above_that_mixture_meV_per_atom": 47}, "notes_on_the_results": {"notes": ["Through its 4 O, Li shares corners with 2 S. Through its 3 O, S shares corners with 2 Li. That count leaves out Fr.", "The formation energy is relative to bcc Fr (a calculated form, as the solid has never been made), bcc Li, H₂ molecules, orthorhombic S₈ and O₂ molecules.", "The relaxed crystal is itself among the listed phases, one built by analogy with a form of CsLiH₄SO₅.", "No moments survive from a start with parallel spins.", "The band gap is indirect, from the zone-boundary point k = (1, 0, −0.5) to Γ. The least direct gap lies at a point near k = (0.21, 0, 0.01). Here k is in the reciprocal axes of the conventional cell."]}, "run_times": {"relaxation_and_ground_state": ["The learned potential PET-MAD, first guess at the structure, which DFT may not use (12 atoms): 8 s on 4 vCPUs (Intel Xeon).", "r²SCAN single point, 3 runs (12 atoms): from 11 s (48 k-points) to 34 s (60 k-points, spin-polarised) on 4 vCPUs (Intel Xeon), summing to 73 s.", "r²SCAN relaxation (12 atoms, 60 k-points, 7 steps): 64 s on 4 vCPUs (Intel Xeon).", "r²SCAN single point with band energies (12 atoms, 60 k-points, bands at 134 k-points): 9 s on 16 vCPUs (Intel Xeon).", "r²SCAN single point with band energies (12 atoms, 60 k-points, bands at 30 k-points): 18 s on 4 vCPUs (Intel Xeon).", "r²SCAN+SOC single point with band energies (12 atoms, 48 k-points, bands at 12 k-points): 14 s on 16 vCPUs (Intel Xeon).", "Together these used 17 vCPU-minutes."]}}